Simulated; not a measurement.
{"material": "amorphous Si₂N₂O", "defect": "B in place of Si", "method": "These results are calculated by density functional theory, in the hybrid HSE06 unless a key names another functional. The film is modelled by 6 periodic cells, with no surface, which were chosen from 32 for a low energy, a wide gap and few dangling bonds. First the learned potential PET-MAD-S 1.6 quenched 1 from the melt at about 60 K/ps, with springs to keep hot anions from pairing; learned NEP potentials quenched 5 from the melt at about 4 K/ps and a chosen density, with springs against gas molecules, and the learned PET-MAD-S 1.6 annealed those. r²SCAN then aged each by keeping whichever of over 100 local disturbances lowered it, and r²SCAN+rVV10 relaxed it to zero stress. Plain r²SCAN then relaxed its atoms once more. Each site is a random Si atom of a cell. The film only relaxes about the defect, and isn't melted or annealed with it, so an impurity that was there during growth may be bonded otherwise. Our plane-wave PAW DFT code relaxed each charge at fixed volume and spin, first in r²SCAN (500 eV) from distorted starts and from the neighbouring charges' structures, and then in HSE06 (450 eV) from the best of those, at the k-point (¼, ¼, ¼), with Γ too for the band edges. Spin–orbit coupling and zero-point motion are left out. Charged cells have Kumagai and Oba's correction, and vertical levels that of Gake et al., both in our own code, with the film's dielectric constants from perturbation theory in r²SCAN, at Γ in one to three of its cells.", "known_error": "In our tests, mostly on vacancies, H and main-group guests in oxides and nitrides, a site's thermodynamic level in HSE06 moved by 0.05 eV in VASP at the same structures (root mean square), by 0.2 in a cell four times as large, and by 0.2 with 60% more starts, which moved a mean of six sites by 0.1. Most hardly moved, and a few by 1 eV or more. Those starts moved HSE06's vertical levels by 0.4 eV, and formation energies in both HSE06 and r²SCAN by 0.2, apart from two sites in Si₃N₄. Where we compared them, HSE06's gaps of such cells lay from about 1.5 eV under measured ones (SiO₂ and AlN) to about 1 over (Nb₂O₅), so whether a level near an edge is in a real film's gap isn't settled.", "check_against_measurements": "We found no measured level of an identified defect in an amorphous nitride. In HSE06, eleven vertical levels in amorphous oxides were 0.9 eV from measured absorption, photoemission and detrapping energies (root mean square), which misses our bar of 0.6, though an absorption also has the attraction that these leave out. The error in a change was 1.2 eV, against 2.1 for predicting none. HSE06's thermodynamic levels in two silicate glasses failed against redox potentials in melts: under 80% of pairs were in order, and changes were worse than predicting none. A melt compensates each charge and these cells don't, and the errors follow the defect's charge, by about 1 eV for each unit.", "definitions": "A level is the Fermi level at which two relaxed charges are equal in energy, whatever barrier lies between them. A vertical level keeps the atoms of its first charge, and has no attraction between electron and hole. Each method's edges are its own highest filled and lowest empty levels of the same cell with nothing added. They can be tail states, and they and the film's own traps can lie on the miscoordinated atoms that a fast quench leaves. U is the level at which a charge gains an electron less that at which it loses one. It is given only at sites where every carrier is on or beside the defect, and the spin on the B changes in both steps with no bond between anions made or broken, so its mean needn't be the difference of the mean levels. A carrier counts as spread if under about half of it lies in a sphere of 15 atoms' volume. So small a cell can't hold a shallow, hydrogen-like state. A state with no unpaired electron is spin-restricted. Each method has its own state of each charge, which is the lowest that it found, except that one with a spread carrier has to be 0.7 eV lower to count, and one with a carrier trapped elsewhere 0.5 eV. Charges that weren't tried can be lower, as the film itself can trap further carriers. A bond is any contact within 0.45 Å of the covalent radii's sum that no third atom bridges at over 80°. Formation energies have the Fermi level at the method's own valence edge, and exchange atoms with α-rhombohedral B and Si. They leave out what the glass itself gained, where undoing the defect shows a gain. If the B held all the change, its formal valence would be the charge plus 4. An atom's spin or share is that in its Voronoi cell.", "charges_tried": ["0", "−1"], "site": "5 of 6", "place_angstrom": [-0.05, 0.58, 4.32], "bonds_of_the_Si_that_was_there_in_r2scan": "O at 1.60, O at 1.62, N at 1.71, N at 1.81 Å", "the_host_cells_atoms_by_number_of_bonds_in_r2scan": {"N": {"2": 1, "3": 41, "4": 2}, "O": {"2": 22}, "Si": {"4": 43, "5": 1}}, "structure_before_relaxing_made_from_the_r2scan_host": {"lattice_angstrom": [[11.337, 0.254, -0.166], [0.25, 10.984, -0.148], [-0.163, -0.148, 10.613]], "positions_angstrom": {"N1": [8.77, 9.13, 2.86], "N2": [8.17, 6.69, 4.06], "N3": [2.21, 6.44, 2.21], "N4": [10.74, 3.15, 1.56], "N5": [10.92, 9.67, 0.27], "N6": [0.51, 2.91, 10.1], "N7": [9.17, 7.46, 9.51], "N8": [11.46, 5.09, 3.51], "N9": [9.17, 4.62, 10.14], "N10": [5.64, 9.97, 2.73], "N11": [2.77, 4.83, 10.33], "N12": [8.68, 7.69, 6.68], "N13": [3.48, 1.18, 2.65], "N14": [6.34, 8.63, 5.38], "N15": [10.79, 10.63, 2.88], "N16": [7.32, 0.22, 6.13], "N17": [9.13, 4.55, 5.44], "N18": [8.39, 0.29, 0.86], "N19": [7.36, 4.24, 8.06], "N20": [2.13, 9.41, 2.17], "N21": [6.39, 2.25, 1.66], "N22": [6.63, 4.73, 0.22], "N23": [3.69, 10.61, 0.24], "N24": [2.83, 3.4, 8.26], "N25": [6.66, 5.74, 5.85], "N26": [4.66, 9.15, 8.93], "N27": [-0.02, 8.02, 7.86], "N28": [7.24, 9.33, 8.19], "N29": [7.6, 2.59, 5.81], "N30": [10.2, 1.32, 5.37], "N31": [10.31, 1.21, 9.96], "N32": [4.44, 4.2, 2.03], "N33": [9.78, 2.94, 7.61], "N34": [3.45, 2.3, 0.21], "N35": [5.73, 0.41, 10.11], "N36": [-0.3, 5.66, 1.09], "N37": [4.19, 8.08, 0.94], "N38": [4.15, 10.43, 4.59], "N39": [1.0, 0.55, 1.45], "N40": [5.65, 1.64, 4.31], "N41": [7.08, 4.03, 3.27], "N42": [8.21, 1.09, 3.54], "N43": [3.41, 0.74, 8.56], "N44": [2.04, 3.66, 2.07], "O45": [8.64, 6.83, 1.38], "O46": [0.62, 1.98, 3.82], "O47": [2.84, 9.79, 6.75], "O48": [6.75, 6.8, 8.35], "O49": [4.02, 7.91, 3.65], "O50": [6.67, 9.06, 0.22], "O51": [5.06, 2.29, 6.97], "O52": [0.52, 1.46, 7.72], "O53": [2.27, 8.54, 9.3], "O54": [2.73, 1.44, 6.12], "O55": [5.36, 10.58, 6.89], "O56": [0.43, 7.13, 10.02], "O57": [11.25, 7.84, 2.88], "O58": [0.29, 3.57, 5.98], "O59": [11.05, 6.5, 5.73], "O60": [10.46, 8.98, 5.14], "O61": [1.41, 10.69, 4.75], "O62": [4.72, 5.31, 7.98], "O63": [9.66, 9.9, 8.8], "O64": [2.25, 6.2, 8.05], "O65": [7.69, 2.3, 9.94], "O66": [6.42, 7.59, 2.35], "Si67": [3.5, 2.73, 1.89], "Si68": [10.39, 7.86, 6.36], "Si69": [8.01, 7.57, 2.63], "Si70": [0.58, 3.35, 2.93], "Si71": [7.11, 1.43, 0.35], "Si72": [10.76, 5.04, 5.11], "Si73": [2.3, 3.22, 9.9], "Si74": [8.93, 10.81, 2.35], "Si75": [6.29, 5.47, 7.53], "Si76": [9.74, 10.73, 10.17], "Si77": [7.59, 3.95, 9.79], "Si78": [2.58, -0.01, 1.77], "Si79": [4.69, 0.44, 3.59], "Si80": [3.08, 7.94, 2.29], "Si81": [6.16, 4.05, 1.64], "Si82": [10.33, 8.99, 3.55], "Si83": [6.17, 1.63, 5.98], "Si84": [8.44, 3.68, 6.85], "Si85": [0.15, 1.75, 0.7], "Si86": [1.32, 7.36, 8.69], "Si87": [10.75, 4.36, 0.34], "Si88": [8.49, 1.17, 5.27], "Si89": [0.49, 6.15, 2.53], "Si90": [9.52, 6.41, 0.11], "Si91": [6.78, 9.85, 6.6], "Si92": [10.94, 2.48, 6.42], "Si93": [6.19, 9.74, 9.46], "Si94": [2.82, 10.85, 5.51], "Si95": [10.83, 2.22, 8.73], "Si96": [7.42, 7.27, 5.51], "Si97": [6.92, 2.29, 3.3], "Si98": [4.01, 0.77, 10.15], "Si99": [7.69, 5.04, 4.53], "Si100": [3.54, 8.89, 10.19], "Si101": [3.5, 2.04, 7.45], "Si102": [8.02, 7.8, 8.29], "Si103": [5.09, 9.05, 4.19], "Si104": [0.59, 9.96, 1.65], "Si105": [10.56, 8.5, 9.36], "Si106": [3.0, 5.06, 1.48], "Si107": [4.04, 10.19, 7.76], "Si108": [3.27, 5.05, 8.63], "Si109": [5.71, 8.76, 1.49], "B110": [-0.05, 0.58, 4.32]}}, "gap_in_hse06_ev": 4.71, "gap_in_r2scan_ev": 3.81, "levels": [{"charges": "0/−1", "above_valence_edge_in_hse06_ev": 0.69, "below_conduction_edge_in_hse06_ev": 4.03, "above_valence_edge_in_r2scan_ev": 0.12, "notes_on_hse06": ["Here a carrier lies mainly on the film's atoms beyond the defect's first neighbours at charge 0, in a trap that the film has anyway or that the defect made."]}], "states_in_hse06": [{"charge": "0", "unpaired_electrons": 1, "carriers": "some trapped elsewhere in the film", "lowest_of_the_charges_tried_at_fermi_levels": "below 0.69 eV", "formation_energy_in_r2scan_ev": 2.2, "bonds_of_the_added_B": "O at 1.42, O at 1.45, N at 1.55, N at 1.88 Å", "atoms_with_most_spin": [{"atom": "N22", "spin": 0.84, "from_the_added_atom_angstrom": 7.2, "bonds": "Si at 1.74, Si at 1.76 Å"}], "unpaired_electrons_tried_in_either_method": [1], "starts": {"HSE06": 3, "r²SCAN": 8}, "largest_force_ev_per_angstrom": 0.019, "relaxed_positions_of_atoms_that_moved_over_0.15_angstrom": {"O61": [1.3, 10.84, 4.74]}}, {"charge": "−1", "unpaired_electrons": 0, "lowest_of_the_charges_tried_at_fermi_levels": "above 0.69 eV", "formation_energy_in_r2scan_ev": 2.33, "correction_included_in_hse06_ev": 0.34, "bonds_of_the_added_B": "O at 1.42, O at 1.45, N at 1.55, N at 1.87 Å", "unpaired_electrons_tried_in_either_method": [0], "starts": {"HSE06": 1, "r²SCAN": 6}, "largest_force_ev_per_angstrom": 0.017, "relaxed_positions_of_atoms_that_moved_over_0.15_angstrom": {"O61": [1.3, 10.86, 4.74]}}]}